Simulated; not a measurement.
{"material": "amorphous SiO₂/largely crystalline HfO₂ with an oxide layer of 50% Po and 50% Y, at 3.6×10¹⁴ cations/cm²", "family": "thinner and thicker dipole layers between amorphous silica and largely crystalline hafnia", "design": {"dopant": "Y", "codopant": "Po", "share": 50, "cations": 4}, "added_cations_1e14_per_cm2": {"Po": 1.81, "Y": 1.81}, "method": "Learned potentials made this structure. NEP89 quenched the two films, and PET-MAD relaxed them, and then, with every mass set to 25 u, melted the middle of the stack at 5000 K, held it at 3200 K for 4.5 ps, cooled it to 1400 K in 9 ps and then to 100 K, and relaxed it. r²SCAN at 500 eV (PAW, Γ point, dipole correction) then relaxed it for up to 12 steps, towards 0.12 eV/Å. Atoms tagged 0 stayed where the potentials put them, and those tagged 2 moved as one body. The undoped stacks' and crystalline oxides' values were calculated beforehand in the DFT code, with the same PAW files. A threshold shift is the vacuum step of a blank, which is the same stack with a layer of HfO₂, less this stack's. The blank's layer has as many cations as this one. What HSE06 adds to the blank is taken from a blank with eight. No cell was tested for whether bonds still join the silica to the hafnia.", "check_against_measurements": "At this dose the method failed its check. With La, Al and Y, mean shifts from the blank were 0.165 V off, where predicting no shift gives 0.166, though the three came out in the measured order. From the stack with no layer, which wasn't the check's zero, they were 0.05 V off. The measured values were interpolated or scaled from other doses, and the other elements and quantities are unchecked at this one. No measured shift was compared for Po. Measured with Y alone, in other stacks: −0.14 V for 0.1 nm of its oxide, and −0.22 V for 0.7 nm (Zheng et al., IEEE Transactions on Electron Devices, 2022).", "limits": "There is no silicon channel, gate metal or fixed charge, and the layer was put at the interface by hand. The potentials have no explicit long-range electrostatics. PET-MAD's energies favour large dipoles more than r²SCAN's do, so it probably exaggerates differences between layers. The slab's free faces can set its gap. The melt's height is fixed by an assumed volume for each oxide, which the added thickness mostly repeats.", "note": "This is one small glass. Its step scatters from glass to glass by 0.6 to 1.2 V, depending on the layer, so only the mean of many is a prediction. A state's shares are as the DFT code divides it among the atoms, and another division would give other shares.", "zero_of_the_shifts": "The blank only adds HfO₂ to HfO₂, which should shift nothing, yet its vacuum step lies 0.21 ± 0.05 V from that of the stack with no layer, for an unknown cause. So the zero of these shifts is unsure by about that much, and those from the blank were mostly more negative than the measured ones.", "threshold_shift_of_all_cells_V": {"mean": -0.517, "standard_error": 0.073, "cells": 127, "mean_from_the_stack_with_no_layer": -0.297}, "r2SCAN": {"vacuum_step_hafnia_less_silica_eV": -0.453, "slab_gap_eV": 3.716, "highest_filled_state_shares": {"O": 0.95, "Si": 0.0, "Hf": 0.04, "Po": 0.0, "Y": 0.01}, "lowest_empty_state_shares": {"O": 0.45, "Si": 0.01, "Hf": 0.08, "Po": 0.45, "Y": 0.0}, "threshold_shift_V": -0.818, "largest_force_left_eV_per_angstrom": 0.072, "dopants": {"Po": {"effective_coordination_number": 2.96, "oxygen_bond_angstrom": 1.971, "share_of_its_oxygens_on_Si": 0.17, "share_of_its_oxygens_on_Hf": 0.5}, "Y": {"effective_coordination_number": 4.53, "oxygen_bond_angstrom": 2.205, "share_of_its_oxygens_on_Si": 0.55, "share_of_its_oxygens_on_Hf": 0.55}}, "Si_O_Si_bridges": 43, "oxygens_on_one_Si": 10, "O_O_bonds": 0}, "structure_from_the_learned_potentials": {"cell_angstrom": [10.5, 10.5, 28.0], "elements": "O O Si Si O O O O O Si O O O Si Si Si O O Si O Si O O Si O Si O Si O O O O O O O Si Si O Si O Si Si Si O O O Si Si O Si O O O O Si O O Si O O O O O O Si O O O O O Si O Hf O O O O Hf Hf Hf O O O O O Hf O Hf O Hf O O O O Hf Hf O O Hf O O O Hf Hf Hf O O O O Hf O O Hf O O Hf Hf O O O O O O O O Hf O Hf O O O O Hf O O O Hf Hf O Hf O O Hf O Po O Y O Y O O Po O O O", "tags": "01011100010100111110101100111011011000000010000101000001101110110101001122121222111121212111222212121112122211222112112212211112111212212221121211111111111", "positions_angstrom": [[4.548, 9.423, 6.263], [9.797, 3.452, 9.37], [1.286, 8.733, 8.872], [0.61, 2.559, 9.712], [3.392, 1.962, 13.508], [3.34, 1.232, 10.632], [8.358, 1.677, 8.433], [8.595, 7.397, 7.726], [8.01, 4.345, 7.538], [4.307, 5.444, 10.064], [7.079, 8.586, 5.773], [0.632, 1.479, 10.916], [4.397, 6.359, 8.65], [4.321, 5.8, 7.153], [7.594, 9.244, 16.123], [2.048, 1.097, 13.872], [9.025, 8.64, 10.133], [7.81, 4.907, 12.129], [9.124, 5.732, 11.539], [0.946, 1.65, 8.415], [9.351, 7.365, 9.167], [2.76, 8.645, 8.184], [5.862, 1.434, 9.679], [3.731, 3.558, 13.574], [8.089, 6.135, 5.547], [7.242, 4.876, 6.194], [7.074, 8.673, 11.868], [4.363, 2.176, 9.73], [2.199, 0.27, 15.229], [6.336, 0.711, 5.291], [2.746, 7.416, 15.372], [2.822, 5.84, 10.678], [6.229, 2.314, 7.33], [5.949, 6.18, 13.66], [1.82, 5.429, 17.231], [0.662, 1.818, 6.804], [0.393, 9.435, 6.197], [3.767, 2.085, 8.265], [6.037, 2.273, 5.733], [2.039, 2.406, 6.228], [8.977, 3.139, 8.002], [6.831, 1.205, 8.331], [1.911, 0.455, 11.04], [0.237, 0.528, 5.898], [6.647, 10.227, 7.71], [4.456, 2.57, 5.592], [3.451, 2.866, 6.848], [8.705, 8.675, 11.766], [1.895, 8.942, 5.756], [1.77, 4.746, 11.31], [9.952, 2.892, 6.719], [6.951, 3.549, 5.221], [3.434, 4.455, 7.13], [9.718, 8.455, 5.604], [8.378, 7.651, 6.139], [4.465, 3.786, 10.001], [1.723, 3.642, 10.123], [3.227, 8.516, 6.61], [6.873, 1.031, 12.816], [0.752, 5.181, 14.366], [5.055, 9.266, 13.948], [3.613, 6.975, 6.283], [2.553, 4.242, 12.637], [5.519, 5.818, 11.065], [6.135, 9.835, 6.213], [8.86, 6.037, 9.963], [0.512, 7.299, 9.049], [9.393, 9.851, 12.569], [0.296, 9.447, 7.81], [5.799, 5.492, 6.587], [6.153, 5.185, 12.457], [1.58, 9.606, 10.207], [1.706, 0.261, 21.249], [5.541, 9.015, 20.77], [9.64, 0.337, 18.624], [0.338, 0.265, 22.722], [9.515, 6.9, 18.502], [9.543, 2.011, 22.349], [1.705, 7.261, 21.248], [9.543, 9.009, 22.352], [0.663, 2.01, 13.992], [9.453, 3.519, 18.652], [3.768, 1.758, 17.47], [9.751, 4.971, 16.68], [5.586, 7.264, 22.728], [8.722, 6.772, 16.627], [8.398, 0.261, 22.777], [5.558, 5.676, 18.56], [2.818, 2.011, 20.965], [0.307, 5.305, 18.617], [6.777, 3.803, 19.095], [7.133, 5.463, 17.038], [0.338, 7.264, 22.722], [8.398, 3.762, 22.776], [4.29, 9.01, 22.353], [6.954, 7.261, 21.254], [1.195, 2.564, 16.836], [0.291, 5.517, 20.765], [2.514, 0.15, 17.18], [8.066, 2.011, 20.966], [8.062, 0.014, 15.346], [1.731, 0.52, 19.048], [0.21, 3.564, 15.33], [1.706, 3.761, 21.248], [5.483, 8.899, 18.682], [8.397, 7.26, 22.779], [5.586, 0.263, 22.726], [8.067, 5.512, 20.965], [8.663, 8.798, 17.288], [0.236, 1.954, 18.73], [8.068, 9.01, 20.966], [5.586, 3.763, 22.728], [4.29, 5.511, 22.354], [8.878, 2.904, 15.386], [6.628, 2.273, 17.013], [4.291, 2.01, 22.355], [7.989, 3.651, 17.242], [6.113, 9.144, 16.77], [0.291, 9.016, 20.765], [5.54, 5.516, 20.771], [1.234, 8.979, 17.338], [0.338, 3.762, 22.72], [3.145, 3.762, 22.776], [10.262, 7.492, 15.528], [3.476, 3.923, 15.15], [3.009, 3.76, 17.113], [6.734, 7.332, 19.093], [6.955, 0.26, 21.254], [6.215, 0.27, 19.117], [1.559, 3.688, 19.152], [1.429, 7.138, 19.143], [3.146, 0.261, 22.777], [2.766, 7.314, 17.578], [0.291, 2.016, 20.763], [2.819, 9.012, 20.962], [4.461, 6.154, 16.876], [9.542, 5.511, 22.35], [6.954, 3.762, 21.254], [5.539, 2.017, 20.77], [5.494, 2.134, 18.576], [4.342, 3.984, 18.541], [3.145, 7.261, 22.775], [10.256, 8.919, 18.624], [2.818, 5.512, 20.964], [5.64, 10.092, 12.263], [3.768, 9.21, 17.561], [8.794, 1.07, 13.765], [9.231, 7.179, 12.312], [5.242, 7.448, 15.131], [5.199, 3.866, 12.889], [7.525, 7.793, 15.31], [1.127, 7.148, 14.184], [4.185, 7.236, 19.053], [0.195, 5.142, 11.649], [1.985, 0.055, 12.603]]}, "structure_after_r2SCAN": {"cell_angstrom": [10.5, 10.5, 28.0], "elements": "O O Si Si O O O O O Si O O O Si Si Si O O Si O Si O O Si O Si O Si O O O O O O O Si Si O Si O Si Si Si O O O Si Si O Si O O O O Si O O Si O O O O O O Si O O O O O Si O Hf O O O O Hf Hf Hf O O O O O Hf O Hf O Hf O O O O Hf Hf O O Hf O O O Hf Hf Hf O O O O Hf O O Hf O O Hf Hf O O O O O O O O Hf O Hf O O O O Hf O O O Hf Hf O Hf O O Hf O Po O Y O Y O O Po O O O", "tags": "01011100010100111110101100111011011000000010000101000001101110110101001122121222111121212111222212121112122211222112112212211112111212212221121211111111111", "positions_angstrom": [[4.548, 9.423, 6.263], [9.809, 3.436, 9.37], [1.286, 8.733, 8.872], [0.652, 2.587, 9.703], [3.958, 1.935, 13.351], [3.385, 1.259, 10.59], [8.358, 1.677, 8.433], [8.595, 7.397, 7.726], [8.01, 4.345, 7.538], [4.391, 5.469, 10.073], [7.079, 8.586, 5.773], [0.732, 1.535, 10.947], [4.397, 6.359, 8.65], [4.321, 5.8, 7.153], [8.46, 9.477, 16.049], [2.598, 1.113, 13.799], [9.062, 8.706, 10.068], [7.976, 5.024, 12.147], [9.284, 5.828, 11.549], [0.946, 1.65, 8.415], [9.36, 7.392, 9.162], [2.76, 8.645, 8.184], [5.888, 1.461, 9.676], [3.991, 3.575, 13.477], [8.089, 6.135, 5.547], [7.242, 4.876, 6.194], [7.344, 9.016, 11.986], [4.394, 2.208, 9.712], [2.829, 0.298, 15.137], [6.336, 0.711, 5.291], [3.515, 7.606, 15.273], [2.928, 5.86, 10.747], [6.229, 2.314, 7.33], [6.204, 6.528, 13.475], [2.701, 5.58, 17.126], [0.662, 1.818, 6.804], [0.393, 9.435, 6.197], [3.767, 2.085, 8.265], [6.037, 2.273, 5.733], [2.039, 2.406, 6.228], [8.977, 3.139, 8.002], [6.831, 1.205, 8.331], [1.992, 0.466, 11.028], [0.237, 0.528, 5.898], [6.647, 10.227, 7.71], [4.456, 2.57, 5.592], [3.451, 2.866, 6.848], [8.948, 8.821, 11.733], [1.895, 8.942, 5.756], [1.877, 4.724, 11.303], [9.952, 2.892, 6.719], [6.951, 3.549, 5.221], [3.434, 4.455, 7.13], [9.718, 8.455, 5.604], [8.378, 7.651, 6.139], [4.528, 3.809, 9.991], [1.759, 3.702, 10.038], [3.227, 8.516, 6.61], [7.518, 1.434, 12.859], [1.458, 5.497, 14.176], [5.604, 9.844, 14.09], [3.613, 6.975, 6.283], [2.758, 4.033, 12.48], [5.662, 5.868, 10.98], [6.135, 9.835, 6.213], [8.939, 6.06, 9.973], [0.512, 7.299, 9.049], [9.81, 9.968, 12.4], [0.296, 9.447, 7.81], [5.799, 5.492, 6.587], [6.351, 5.387, 12.41], [1.6, 9.628, 10.199], [2.579, 0.414, 21.111], [6.414, 9.169, 20.632], [10.388, 0.44, 18.58], [1.211, 0.418, 22.584], [10.344, 7.052, 18.387], [10.416, 2.164, 22.212], [2.578, 7.415, 21.11], [10.416, 9.163, 22.214], [1.316, 2.123, 13.934], [10.296, 3.696, 18.541], [4.58, 1.85, 17.405], [10.633, 5.173, 16.577], [6.459, 7.418, 22.59], [9.519, 6.963, 16.517], [9.271, 0.414, 22.64], [6.412, 5.864, 18.403], [3.691, 2.164, 20.828], [1.15, 5.494, 18.489], [7.625, 3.954, 18.95], [7.987, 5.605, 16.89], [1.212, 7.417, 22.585], [9.271, 3.915, 22.639], [5.164, 9.163, 22.215], [7.828, 7.415, 21.116], [1.859, 2.581, 16.76], [1.164, 5.67, 20.627], [3.291, 0.268, 17.068], [8.939, 2.165, 20.828], [9.036, 0.208, 15.279], [2.512, 0.652, 18.92], [1.092, 3.811, 15.203], [2.579, 3.915, 21.111], [6.326, 9.065, 18.545], [9.27, 7.414, 22.641], [6.46, 0.416, 22.589], [8.94, 5.666, 20.827], [9.482, 8.953, 17.215], [0.958, 2.046, 18.616], [8.942, 9.164, 20.828], [6.46, 3.916, 22.59], [5.163, 5.664, 22.216], [9.727, 3.185, 15.228], [7.51, 2.408, 16.872], [5.164, 2.163, 22.217], [8.85, 3.816, 17.088], [6.977, 9.494, 16.677], [1.164, 9.169, 20.628], [6.413, 5.669, 20.633], [2.058, 9.1, 17.252], [1.211, 3.916, 22.583], [4.019, 3.915, 22.639], [11.037, 7.744, 15.426], [3.574, 3.862, 15.036], [3.641, 3.741, 17.189], [7.592, 7.507, 18.928], [7.828, 0.414, 21.117], [7.069, 0.431, 19.0], [2.438, 3.803, 18.967], [2.261, 7.285, 19.021], [4.019, 0.414, 22.639], [3.624, 7.48, 17.472], [1.164, 2.169, 20.626], [3.692, 9.165, 20.824], [5.448, 6.598, 16.741], [10.415, 5.664, 22.213], [7.827, 3.915, 21.116], [6.412, 2.17, 20.632], [6.373, 2.287, 18.423], [5.212, 4.172, 18.269], [4.018, 7.414, 22.638], [11.088, 9.048, 18.542], [3.691, 5.665, 20.826], [6.141, 10.623, 12.397], [4.604, 9.372, 17.417], [9.527, 1.291, 13.626], [9.427, 7.302, 12.236], [5.982, 7.902, 15.021], [5.429, 4.096, 12.932], [8.297, 8.029, 15.227], [1.906, 7.434, 14.106], [5.006, 7.38, 18.984], [0.311, 5.131, 11.674], [2.27, 0.065, 12.572]]}, "run_times": ["melt and quench of 2 cells with the learned potential PET-MAD, 64 runs (155 atoms): 2,011 to 4,575 s each on 4 vCPUs (AMD EPYC, Intel Xeon).", "r²SCAN relaxation, 128 runs (155 atoms): 317 to 1,698 s each on 16 vCPUs (AMD EPYC, Intel Xeon).", "HSE06 single point, 4 runs (155 atoms): 602 to 861 s each on 16 vCPUs (AMD EPYC)."]}